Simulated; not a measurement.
{"formula": "ScIr2O6", "space_group": "P-31m", "property": "electric field gradients and quadrupole couplings", "method": {"name": "r²SCAN", "program": "dft", "known_error": "These runs use the DFT code's usual PAW data, as the ground state did."}, "notes": ["The gradients are for atoms at rest. Vzz is the tensor's principal value of largest size. A coupling is the size of eQVzz/h, for the isotope's tabulated quadrupole moment Q (Stone, IAEA, INDC(NDS)-0833, 2021).", "Spin–orbit coupling is left out, which can move the gradients at and beside Ir. In our tests it moved some heavy elements' by next to nothing, and Bi's in Bi₂Se₃ by over half.", "The gradients are those of the magnetic state, whose order, uneven filling of the orbitals or slight distortion can give a site a gradient or an asymmetry that the structure's symmetry forbids. Where it makes a site's atoms differ, the largest is given. An NQR line leaves out the hyperfine field of that order, which would split it.", "The gradient at Ir depends on how its open d shell is filled, which spin–orbit coupling, left out here, can change. In our tests on four salts of Fe with nearly degenerate d orbitals, the splittings were mostly 1.6 to 3 times too large.", "The remaining notes are on the crystal's structure and ground state.", "Without a U, r²SCAN can turn an insulating oxide or halide with moments into a metal.", "The magnetic orders were compared without spin–orbit coupling, which is strong on Ir, and can change which is lowest.", "r²SCAN can give a metal moments that are too large, or that the real one lacks, and can choose the wrong order."], "caution": "Some of these results are doubtful; see the notes after them.", "values": {"sites": {"Sc": {"Vzz_1e21_V_per_m2": -0.63, "asymmetry": 0.0, "isotope": "45Sc", "quadrupole_coupling_size_MHz": 3.35, "highest_NQR_line_MHz": 0.719}, "Ir": {"Vzz_1e21_V_per_m2": 7.59, "asymmetry": 0.0, "Vzz_axis": "along c", "isotope": "191Ir", "quadrupole_coupling_size_MHz": 150, "highest_NQR_line_MHz": 74.9}, "O": {"Vzz_1e21_V_per_m2": -7.24, "asymmetry": 0.48, "isotope": "17O", "quadrupole_coupling_size_MHz": 4.48, "highest_NQR_line_MHz": 1.29}}}, "structure": {"cell": {"a": 5.08, "c": 4.562}, "sites": [["Sc", "1a", 0, 0, 0], ["Ir", "2d", "1/3", "2/3", 0.5], ["O", "6k", 0.3447, 0, 0.2642]], "relaxed_in": "r²SCAN", "starting_structure": "a calculated one from the Alexandria database"}, "ground_state": {"method": "r²SCAN", "program": "dft", "energy_above_hull_meV_per_atom": 110, "magnetic_order": "antiferromagnetic"}, "notes_on_the_results": {"notes": ["By Löwdin's projections in the DFT code, Ir's d orbitals hold 6.91 electrons, and dxy + dx²−y² − (dxz + dyz)/2 − dz² is +0.02, with z along the axis of Vzz. These counts move charge from anions to cations, so they compare only between sites with like neighbours, and to about 0.03 electron. A positive imbalance makes Vzz more positive, but uneven p orbitals, which aren't counted, often outweigh it.", "The gradient at Ir is less sure than the known error says.", "At Sc and O, a coarser mesh of k-points may change the gradient by up to a quarter, or by 0.04 × 10²¹ V/m² where it is small.", "The remaining notes are on the crystal's structure and ground state.", "The Ir ions lie on a symmetry axis and, by a rough count from the net moment, may have their d level partly filled. Uniform strains that split it led to no clearly lower state, but no run started from a Jahn–Teller distortion that alternates from ion to ion. So r²SCAN could have missed a gap that needs such a distortion, or an order of the orbitals or charges."]}, "run_times": {"this_property": ["r²SCAN single point with electric field gradients (18 atoms, 1,183 k-points, spin-polarised): 52 s on 16 vCPUs (Intel Xeon).", "r²SCAN single point with electric field gradients on a coarser k-mesh as a check (18 atoms, 600 k-points, spin-polarised): 3.1 min on 4 vCPUs (Intel Xeon).", "r²SCAN single point (18 atoms, 600 k-points, spin-polarised): 25 s on 16 vCPUs (AMD EPYC).", "Together these used 33 vCPU-minutes."]}}